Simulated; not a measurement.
{"formula": "KPb2LaBr8", "space_group": "P2/m", "property": "refractive index and optical absorption", "method": {"name": "r²SCAN with spin–orbit coupling, by independent particles, with the shift that would give HSE06's gap without the coupling, and without excitons, local fields or phonons", "program": "dft", "known_error": "In our tests it missed 15 measured gaps of compounds of Tl, Pb or Bi by 0.4 eV on average, mostly too low, and eight refractive indices were 4% too high."}, "notes": ["Each transition is smeared by 0.1 eV, which limits how well an onset is placed.", "r²SCAN misplaces the f levels of La, so the transitions from or to them are unreliable.", "If this is a halide perovskite, its gap with the coupling is far too narrow: in our tests by 0.5 eV with germanium, and in static cubic cells by 1.1 to 2.1 with tin and 1.5 with lead.", "The remaining notes are on the crystal's structure and ground state.", "Without spin–orbit coupling, the gap in r²SCAN+rVV10 of a halide of Tl or Pb is typically about 10% too narrow.", "With spin–orbit coupling a gap in r²SCAN+rVV10 is usually too narrow, so it needn't be nearer the real one than the gap without."], "structure": {"cell": {"a": 6.838, "b": 9.137, "c": 7.143, "beta": 90.54}, "sites": [["K", "1a", 0, 0, 0], ["Pb", "2l", 0.5, 0.2439, 0.5], ["La", "1b", 0, 0.5, 0], ["Br", "2m", 0.2556, 0, 0.63], ["Br", "2n", 0.2381, 0.5, 0.6545], ["Br", "4o", 0.2573, 0.269, 0.1458]], "relaxed_in": "r²SCAN+rVV10", "starting_structure": "a calculated one from the Alexandria database"}, "values": {"refractive_index_at_long_wavelengths": 1.99, "electronic_permittivity": 3.98, "refractive_index_at_589_nm": 2.09, "refractive_index_at_589_nm_by_polarisation": {"at 37° from c": 2.05, "at 38° from a": 2.1, "along b": 2.12}, "birefringence_at_long_wavelengths": 0.062, "birefringence_at_589_nm": 0.071, "abbe_number": 14, "onset_of_direct_absorption_at_1_per_μm_eV": 3.59, "onset_above_band_gap_eV": 0.31, "onset_of_direct_absorption_at_10_per_μm_eV": 3.78, "direct_absorption_at_589_nm_per_μm": 0, "efficiency_of_an_ideal_solar_cell_0.5_μm_thick_by_direct_absorption_percent": 1.0}, "ground_state": {"method": "r²SCAN+rVV10", "program": "dft", "energy_above_hull_meV_per_atom": 80, "magnetic_order": "none"}, "notes_on_the_results": {"notes": ["Every transition is moved up by 0.44 eV, which without the coupling would make the least direct gap 3.89 eV, as in HSE06. The coupling narrows r²SCAN's least direct gap by 0.61 eV, to 2.84 eV, which the shift makes 3.28 eV. It narrows r²SCAN's band gap by 0.61 eV, and the same change turns the 3.89 eV in HSE06 into 3.28 eV.", "Direct absorption that is under 1 per μm, but can still matter in a thick piece, begins at the least direct gap of 3.28 eV.", "The polarisations' onsets lie close together: their spread, from where one reaches 1 per μm to where all do, is 0.08 eV.", "Up to 10 eV, the mean ε₂, smoothed by 0.1 eV, has peaks of 3.6 at 4.1 eV, 4.5 at 5.0 eV and 5.2 at 6.2 eV.", "Without the coupling, by the same functional and shift, absorption would reach 1 per μm at 4.16 eV, which is 0.27 eV above its band gap of 3.89 eV; the spread between polarisations would be 0.23 eV; the index at 589 nm would be 2.04; the Abbe number would be 17.5; a film's efficiency would be 0.0%."]}, "run_times": {"this_property": ["r²SCAN single point, 2 runs (12 atoms): 12 s (24 k-points) and 34 s (96 k-points) on 4 vCPUs (Intel Xeon).", "r²SCAN single point with band energies, 2 runs (12 atoms, 24 k-points): 8 s (bands at 64 k-points) and 12 s (bands at 40 k-points) on 16 vCPUs (Intel Xeon).", "r²SCAN single point with band energies (12 atoms, 24 k-points, bands at 10 k-points): 14 s on 4 vCPUs (Intel Xeon).", "HSE06 single point with band energies (12 atoms, 12 k-points, bands at 7 k-points): 34 s on 16 vCPUs (Intel Xeon).", "r²SCAN+SOC single point with band energies (12 atoms, 24 k-points, with a search for the band edges over many further k-points): 14 s on 16 vCPUs (Intel Xeon).", "r²SCAN+SOC single point with independent-particle optics (12 atoms, 84 k-points, 672-point k-mesh for the optics, 280 bands): 4.3 min on 16 vCPUs (AMD EPYC).", "r²SCAN single point with independent-particle optics (12 atoms, 84 k-points, 672-point k-mesh for the optics, 140 bands): 76 s on 16 vCPUs (Intel Xeon).", "r²SCAN single point with independent-particle optics (12 atoms, 36 k-points, 18-point k-mesh for the optics, 140 bands, k·p interpolation between the k-points): 2.2 min on 4 vCPUs (Intel Xeon).", "Together these used 2.0 vCPU-hours."]}}